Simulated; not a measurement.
{"material": "Fm-3m Co(110) on Cmcm CaAg(001)", "family": "joints between two conductors", "design": {"substrate": "CaAg", "film": "Co Fm-3m", "fit": 1}, "method": "One abrupt interface between two stoichiometric slabs in vacuum, at 0 K, with the film strained to the substrate. Indices are on the axes of each space group's standard setting. Each crystal was relaxed beforehand in r²SCAN+rVV10 in VASP. The learned potential PET-MAD ranked its faces and endings, and with D3 chose the arrangement, and but for magnetic metals and some other magnets set the film's thinning and inner displacements and each slab's far face, which DFT holds as they are. r²SCAN+rVV10 in our DFT code (PAW, 480 eV, dipole correction) relaxed up to 6 Å on each side of the interface, and the same atoms of each slab alone, for up to three pairs of endings. The values are those of the pair with the highest work of separation less the cost of its two cuts, which is the potential's less what the bare slabs gain in DFT.", "check_against_measurements": {"summary": "The works were compared with published values for 30 pairs. The 6 pairs of solid elements, whose values rest on estimated surface energies, were 0.27 J/m² off (root mean square), but the 24 of a metal on a carbide, nitride or boride, mostly measured as liquid drops and then raised by 28% (the median by which the solid metals' calculated surface energies exceed their liquids' measured surface tensions), were 1.3 J/m² too high on average, and their differences hardly beat predicting none (1.15 against 1.26 J/m²). The work functions of 41 faces, nearly all of elements, were 0.31 eV off, and 0.11 eV too low on average. Works between other compounds, and the distance, are unchecked. About a fifth of the library was added after this comparison: most of its magnets, ordered alloys and semimetals, every crystal of over 24 atoms, and those with Pr, Nd or a noble gas.", "properties": {"work of separation": {"bar": "missed, with an error in a change of 1.18 J/m², against a bar of 0.45 and 1.44 for predicting no change", "least_change_taken_as_resolved": "1.45 J/m²"}, "contact potential": {"bar": "missed, with an error in a change of 0.41 eV, against a bar of 0.30 and 0.82 for predicting no change", "least_change_taken_as_resolved": "0.45 eV"}}}, "warnings": ["Nothing tests how far the two crystals would react in time, or whether this interface could be grown. Other faces, endings or oxygen contents can give very different values."], "caution": "Some of these results are doubtful; see the notes after them.", "substrate": {"formula": "CaAg", "space_group": "Cmcm", "lattice_lengths_A": [3.979, 11.276, 4.695], "face": "(001)", "cells_in_the_ending": 1, "outer_planes_before_relaxing": "CaAg, CaAg at 2.3 Å", "on_the_relaxed_bare_face": "each element's outermost atom lies at a depth of 0.0 Å for Ca and 0.0 Å for Ag", "bare_work_function_eV": 3.18}, "film": {"formula": "Co", "space_group": "Fm-3m", "lattice_lengths_A": [3.502, 3.502, 3.502], "face": "(110)", "cells_in_the_ending": 1, "outer_planes_before_relaxing": "Co, Co at 1.2 Å, Co at 2.5 Å", "note": "The lattice lengths are the unstrained crystal's, and the bare levels the strained film's.", "bare_work_function_eV": 4.66}, "fit": "8 cells of Co(110) on 3 of CaAg(001), with [1-1-1] along [1-10], in 67.3 Å² and 110 atoms; the film is strained by −1.4% and −1.6% in the plane and +1.7% along its normal", "values": {"work_of_separation_J_per_m2": 2.36, "shortest_distance_across_A": 2.54, "contact_potential_eV": 1.48}, "standard_errors": {}, "definitions": {"work_of_separation_J_per_m2": "The energy to part the interface into two relaxed slabs, with the film still strained.", "shortest_distance_across_A": "The shortest distance between an atom of the substrate and one of the film.", "contact_potential_eV": "The film's work function less the substrate's, on the bare faces that join."}, "search": ["the learned potential PET-MAD, with D3's dispersion, relaxed 32 placings, and has a work of separation of 3.03 J/m² for this one", "CaAg ends, before relaxing and in one cell of its face, in CaAg, CaAg at 2.3 Å", "the potential has no spin, and was given Ni in place of Co", "in the search, ferromagnetic Co kept its bulk's structure throughout"], "other_endings": [], "bonding": "shortest distance across 2.54 Å (Co–Ag, the film's atom first); contacts within 1.17 times their covalent radii and 0.7 Å of both atoms' shortest: Co–Ag 22.3 per nm² at 2.54–2.99 Å, Co–Ca 19.3 per nm² at 2.66–3.32 Å", "structure": {"cell_A": [[-1.99, 5.638, 0.0], [-9.949, -5.638, 0.0], [0.0, 0.0, 35.84]], "symbols": "Ca Ag Ca Ag Ca Ag Ca Ag Ca Ag Ca Ag Ca Ag Ca Ag Ca Ag Ca Ag Ca Ag Ca Ag Ca Ag Ca Ag Ca Ag Co Co Co Co Co Co Co Co Co Co Co Co Co Co Co Co Co Co Co Co Co Co Co Co Co Co Co Co Co Co Co Co Co Co Co Co Co Co Co Co Co Co Co Co Co Co Co Co Co Co Co Co Co Co Co Co Co Co Co Co Co Co Co Co Co Co Co Co Co Co Co Co Co Co Co Co Co Co Co Co", "substrate_atoms": 30, "positions_from_the_learned_potential_A": [[-3.98, -1.54, 6.69], [-5.97, 0.93, 6.72], [-3.98, 1.61, 8.95], [-1.99, -0.86, 8.94], [-3.98, -1.6, 11.26], [-5.97, 0.82, 11.26], [-4.15, 1.72, 13.43], [-2.0, -0.79, 13.51], [-3.68, -0.49, 15.98], [-6.04, 1.51, 16.22], [-1.99, 4.1, 6.69], [-1.99, 0.93, 6.72], [-9.95, -4.03, 8.95], [-9.95, -0.86, 8.94], [-1.99, 4.04, 11.26], [-1.99, 0.82, 11.26], [-9.87, -4.13, 13.47], [-9.96, -0.99, 13.65], [-2.35, 3.5, 15.87], [-10.17, -4.11, 16.33], [-7.96, -1.54, 6.69], [-9.95, 0.93, 6.72], [-7.96, 1.61, 8.95], [-5.97, -0.86, 8.94], [-7.96, -1.6, 11.26], [-9.95, 0.82, 11.26], [-7.95, 1.44, 13.75], [-5.85, -0.87, 13.6], [-7.59, -1.72, 15.95], [-9.91, 0.1, 16.19], [-10.03, -4.16, 29.15], [-2.07, 5.0, 27.89], [-10.03, -4.16, 26.63], [-2.07, 5.0, 25.37], [-10.03, -4.16, 24.11], [-2.07, 5.0, 22.85], [-10.03, -4.16, 21.6], [-2.07, 5.0, 20.34], [-10.03, -4.16, 19.08], [-2.07, 5.0, 17.82], [-4.06, 0.07, 29.15], [-4.06, -2.04, 27.89], [-4.06, 0.07, 26.63], [-4.06, -2.04, 25.37], [-4.06, 0.07, 24.11], [-4.06, -2.04, 22.85], [-4.06, 0.07, 21.6], [-4.06, -2.04, 20.34], [-4.06, 0.07, 19.08], [-4.06, -2.04, 17.82], [-2.07, 2.89, 29.15], [-2.07, 0.77, 27.89], [-2.07, 2.89, 26.63], [-2.07, 0.77, 25.37], [-2.07, 2.89, 24.11], [-2.07, 0.77, 22.85], [-2.07, 2.89, 21.6], [-2.07, 0.77, 20.34], [-2.07, 2.89, 19.08], [-2.07, 0.77, 17.82], [-8.04, -1.34, 29.15], [-8.04, -3.45, 27.89], [-8.04, -1.34, 26.63], [-8.04, -3.45, 25.37], [-8.04, -1.34, 24.11], [-8.04, -3.45, 22.85], [-8.04, -1.34, 21.6], [-8.04, -3.45, 20.34], [-8.04, -1.34, 19.08], [-8.04, -3.45, 17.82], [-6.05, 1.48, 29.15], [-6.05, -0.63, 27.89], [-6.05, 1.48, 26.63], [-6.05, -0.63, 25.37], [-6.05, 1.48, 24.11], [-6.05, -0.63, 22.85], [-6.05, 1.48, 21.6], [-6.05, -0.63, 20.34], [-6.05, 1.48, 19.08], [-6.05, -0.63, 17.82], [-4.06, 4.3, 29.15], [-4.06, 2.18, 27.89], [-4.06, 4.3, 26.63], [-4.06, 2.18, 25.37], [-4.06, 4.3, 24.11], [-4.06, 2.18, 22.85], [-4.06, 4.3, 21.6], [-4.06, 2.18, 20.34], [-4.06, 4.3, 19.08], [-4.06, 2.18, 17.82], [-10.03, 0.07, 29.15], [-10.03, -2.04, 27.89], [-10.03, 0.07, 26.63], [-10.03, -2.04, 25.37], [-10.03, 0.07, 24.11], [-10.03, -2.04, 22.85], [-10.03, 0.07, 21.6], [-10.03, -2.04, 20.34], [-10.03, 0.07, 19.08], [-10.03, -2.04, 17.82], [-6.05, -2.75, 29.15], [-8.04, 0.77, 27.89], [-6.05, -2.75, 26.63], [-8.04, 0.77, 25.37], [-6.05, -2.75, 24.11], [-8.04, 0.77, 22.85], [-6.05, -2.75, 21.6], [-8.04, 0.77, 20.34], [-6.05, -2.75, 19.08], [-8.04, 0.77, 17.82]], "relaxed_positions_A": [[-3.98, -1.54, 6.69], [-5.97, 0.93, 6.72], [-3.98, 1.61, 8.95], [-1.99, -0.86, 8.94], [-3.98, -1.6, 11.26], [-5.97, 0.82, 11.26], [-4.12, 1.74, 13.43], [-1.99, -0.77, 13.47], [-3.67, -0.6, 15.93], [-6.0, 1.43, 16.16], [-1.99, 4.1, 6.69], [-1.99, 0.93, 6.72], [-9.95, -4.03, 8.95], [-9.95, -0.86, 8.94], [-1.99, 4.04, 11.26], [-1.99, 0.82, 11.26], [-9.87, -4.12, 13.49], [-9.94, -0.96, 13.6], [-2.3, 3.61, 15.79], [-10.22, -4.1, 16.35], [-7.96, -1.54, 6.69], [-9.95, 0.93, 6.72], [-7.96, 1.61, 8.95], [-5.97, -0.86, 8.94], [-7.96, -1.6, 11.26], [-9.95, 0.82, 11.26], [-7.92, 1.46, 13.7], [-5.83, -0.84, 13.58], [-7.62, -1.75, 15.87], [-9.89, 0.19, 16.12], [-10.03, -4.16, 29.13], [-2.07, 5.0, 27.87], [-10.03, -4.16, 26.62], [-2.07, 5.0, 25.36], [-10.03, -4.16, 24.1], [-2.07, 5.0, 22.86], [-10.03, -4.15, 21.61], [-2.08, 5.02, 20.39], [-10.05, -4.09, 19.15], [-2.04, 5.12, 18.04], [-4.06, 0.07, 29.13], [-4.06, -2.04, 27.87], [-4.06, 0.07, 26.62], [-4.06, -2.04, 25.36], [-4.06, 0.07, 24.1], [-4.06, -2.04, 22.86], [-4.06, 0.07, 21.59], [-4.07, -2.06, 20.37], [-4.03, 0.04, 19.07], [-4.15, -2.2, 18.01], [-2.07, 2.89, 29.13], [-2.07, 0.77, 27.87], [-2.07, 2.89, 26.62], [-2.07, 0.77, 25.36], [-2.07, 2.89, 24.1], [-2.07, 0.77, 22.85], [-2.07, 2.89, 21.58], [-2.07, 0.77, 20.36], [-2.09, 2.94, 19.04], [-2.11, 0.84, 17.97], [-8.04, -1.34, 29.13], [-8.04, -3.45, 27.87], [-8.04, -1.34, 26.62], [-8.04, -3.45, 25.36], [-8.04, -1.34, 24.1], [-8.04, -3.45, 22.86], [-8.04, -1.34, 21.59], [-8.05, -3.45, 20.39], [-8.03, -1.34, 19.04], [-8.11, -3.53, 17.97], [-6.05, 1.48, 29.13], [-6.05, -0.64, 27.87], [-6.05, 1.48, 26.62], [-6.05, -0.64, 25.36], [-6.05, 1.48, 24.1], [-6.05, -0.64, 22.86], [-6.05, 1.47, 21.61], [-6.05, -0.65, 20.39], [-6.05, 1.43, 19.12], [-5.98, -0.63, 17.99], [-4.06, 4.3, 29.13], [-4.06, 2.18, 27.87], [-4.06, 4.3, 26.62], [-4.06, 2.18, 25.36], [-4.06, 4.3, 24.1], [-4.06, 2.19, 22.84], [-4.06, 4.29, 21.58], [-4.06, 2.18, 20.33], [-4.08, 4.28, 18.99], [-4.08, 2.14, 17.84], [-10.03, 0.07, 29.13], [-10.03, -2.04, 27.87], [-10.03, 0.07, 26.62], [-10.03, -2.04, 25.36], [-10.03, 0.07, 24.1], [-10.03, -2.04, 22.86], [-10.03, 0.08, 21.61], [-10.03, -2.02, 20.37], [-9.99, 0.07, 19.11], [-10.03, -1.98, 17.91], [-6.05, -2.75, 29.13], [-8.04, 0.77, 27.87], [-6.05, -2.75, 26.62], [-8.04, 0.77, 25.36], [-6.05, -2.75, 24.1], [-8.04, 0.77, 22.85], [-6.05, -2.76, 21.61], [-8.03, 0.77, 20.35], [-6.11, -2.78, 19.08], [-8.0, 0.81, 17.83]], "largest_force_eV_per_A": 0.058}, "notes_on_the_results": {"warnings": ["The joined cell has rearranged, moving an atom of Ag in CaAg by 1.9 Å, and another search could end elsewhere."]}, "run_times": ["structure search with the learned potential PET-MAD and D3 (110 atoms): 179 s on 16 vCPUs (AMD EPYC).", "r²SCAN+rVV10 relaxation of a slab in our DFT code, 2 runs (80 to 110 atoms): 393 to 3,634 s each on 16 vCPUs (Intel Xeon).", "r²SCAN+rVV10 single point of a slab in our DFT code (110 atoms): 1,287 s on 60 vCPUs (Intel Xeon).", "r²SCAN+rVV10 relaxation of a slab in our DFT code (30 atoms): 53 s on 16 vCPUs (AMD EPYC).", "r²SCAN+rVV10 single point of a slab in our DFT code (30 atoms): 106 s on 16 vCPUs (AMD EPYC).", "r²SCAN+rVV10 single point of a slab in our DFT code (80 atoms): 253 s on 16 vCPUs (Intel Xeon)."]}